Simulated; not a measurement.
{"formula": "ZnFeIrO6", "space_group": "P-31c", "property": "effective masses", "method": {"name": "r²SCAN+U without spin–orbit coupling or phonons, as the bare bands' conductivity masses, averaged over each edge's carriers at 300 K", "program": "The DFT code and BoltzTraP2 26.3.1", "known_error": "We have no test on magnets, whose masses depend strongly on the functional and the U."}, "notes": ["A carrier's mass is the harmonic mean over directions.", "The distance to the next band is the least at one k-point, among the states within 0.1 eV of the edge.", "The masses are averaged over magnetic domains.", "Spin–orbit coupling on its heavy atoms can change the masses markedly.", "The moments are held in their order, which a real crystal may have lost at 300 K. Another order, even of nearly the same energy, can halve or double a heavy mass.", "These masses can depend strongly on the U, and with the same U two codes differed by a quarter in one of our tests. Real carriers in such a crystal may hop as small polarons, which are left out.", "The remaining notes are on the crystal's structure and ground state.", "The ground state's band edges weren't searched for again with spin–orbit coupling, so its gap with that may be too wide. The ground state's two gaps alone don't show whether spin–orbit coupling has inverted the bands.", "The magnetic orders were compared without spin–orbit coupling, which is strong on Ir, and can change which is lowest.", "r²SCAN+U can choose the wrong magnetic order, or give one to a crystal that really has none."], "caution": "Some of these results are doubtful; see the notes after them.", "structure": {"cell": {"a": 5.008, "c": 8.799}, "sites": [["Zn", "2b", 0, 0, 0], ["Fe", "2c", "1/3", "2/3", 0.25], ["Ir", "2d", "2/3", "1/3", 0.25], ["O", "12i", 0.0035, 0.3527, 0.6318]], "relaxed_in": "r²SCAN+U (U = 2.5 eV on Fe)", "starting_structure": "a calculated one from the Alexandria database"}, "values": {"electron_mass_mₑ": 2.8, "electron_masses_by_direction_mₑ": {"in the ab plane": 2.6, "along c": 3.4}, "electron_density_of_states_mass_mₑ": 3.5, "effective_density_of_conduction_states_at_300_K_per_cm3": 1.6e+20, "distance_to_the_next_conduction_band_of_its_spin_eV": 0.0, "hole_mass_mₑ": 2.5, "hole_masses_by_direction_mₑ": {"in the ab plane": 2.3, "along c": 3.1}, "hole_density_of_states_mass_mₑ": 4.0, "effective_density_of_valence_states_at_300_K_per_cm3": 2e+20, "distance_to_the_next_valence_band_of_its_spin_eV": 0.0}, "ground_state": {"method": "r²SCAN+U", "program": "dft", "energy_above_hull_meV_per_atom": 120, "magnetic_order": "antiferromagnetic", "kind_of_order_is_decided_in_this_method": false}, "notes_on_the_results": {"notes": ["The gap of these bands, 0.27 eV, is well under HSE06's, 1.22, but HSE06 can overstate the gaps of such compounds, so either may be the nearer.", "The real crystal may be a metal, without these band edges.", "The magnetic cell is twice as large as the crystal's primitive cell. That folds the bands, so the next band can be the same one, brought from another wavevector.", "The remaining notes are on the crystal's structure and ground state.", "The magnetic order is undecided, since the states that were compared may fill their orbitals differently.", "In its magnetic order, a distortion strains the crystal by up to 1.7% and shifts atoms by up to 0.08 Å, which is averaged out in the structure that is given.", "The crystal has moments on Ir, which has no U, and in our tests on such compounds so narrow a gap in r²SCAN+U was typically a seventh of HSE06's."]}, "run_times": {"this_property": ["r²SCAN+U single point with band energies, 7 runs (36 atoms, 192 k-points, spin-polarised): from 26 s (bands at 2 k-points) to 2.7 min (bands at 262 k-points) on 16 vCPUs, summing to 12 min.", "BoltzTraP2, band interpolation and Boltzmann transport (36 atoms, 22 bands, 578 irreducible k-points): 40 s on 4 vCPUs (AMD EPYC).", "Together these used 3.2 vCPU-hours."]}}